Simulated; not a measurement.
{"formula": "Sr3CuTa2O9", "space_group": "C2/m", "property": "band gap and magnetic moments under pressure", "method": {"name": "r²SCAN, from cells of slightly less and more volume with the shape and atoms relaxed, at 0 K", "program": "dft", "known_error": "In our tests of r²SCAN on nine mostly stiff crystals without moments, the gap's dE/d ln V was on average 1.0 eV from the measured one and its dE/dP 7 meV per GPa, though a soft crystal's error per GPa can be many times that, and those tests say nothing of a magnet's slopes."}, "notes": ["The slopes leave out spin–orbit coupling, which can change them.", "The remaining notes are on the crystal's structure and ground state.", "r²SCAN can choose the wrong magnetic order, or give one to a crystal that really has none."], "caution": "Some of these results are doubtful; see the notes after them.", "values": {"gap_slope_with_pressure_meV_per_GPa": -6.0, "gap_slope_with_log_volume_eV": 0.93, "least_direct_gap_slope_with_log_volume_eV": 0.89, "log_moment_slope_with_log_volume": -0.04, "hydrostatic_bulk_modulus_GPa": 155}, "structure": {"cell": {"a": 9.697, "b": 5.719, "c": 6.972, "beta": 92.62}, "sites": [["Sr", "2a", 0, 0, 0], ["Sr", "4i", 0.3361, 0, 0.3383], ["Cu", "2c", 0, 0, 0.5], ["Ta", "4i", 0.3265, 0, 0.8218], ["O", "2b", 0, 0.5, 0], ["O", "4e", 0.25, 0.25, 0], ["O", "4i", 0.1486, 0, 0.6884], ["O", "8j", 0.1014, 0.2592, 0.3343]], "relaxed_in": "r²SCAN", "starting_structure": "a calculated one from the Alexandria database"}, "ground_state": {"method": "r²SCAN", "program": "dft", "energy_above_hull_meV_per_atom": 17, "band_gap_eV": 1.02, "band_gap_with_spin_orbit_eV": 1.02, "magnetic_order": "antiferromagnetic"}, "notes_on_the_results": {"notes": ["With 2% less and more volume (steps of 0.02 in ln V), and the shape and atoms relaxed, in the same magnetic order, the pressure changes by +3.27 and −2.95 GPa, which is a bulk modulus of 155 GPa. Each 1% of volume changes a by 0.30%, b by 0.39% and c by 0.32%, and the angles too.", "The r²SCAN gap changes by −20 meV when squeezed and by +17 meV when stretched, so dE/d ln V is 0.93 eV and dE/dP is −6.0 meV per GPa.", "The least direct gap changes by −19 meV when squeezed and by +16 meV when stretched, so its dE/d ln V is 0.89 eV and its dE/dP is −5.7 meV per GPa.", "The integral of the spin density's size, which is 0.07 μB per atom, changes by +0.07% when squeezed and by −0.08% when stretched, so d ln m/d ln V is −0.04.", "In this method a strain lowers the structure's energy, so it is mechanically unstable, and these results are for it with its symmetry kept.", "A slope of under 1 eV in the volume is within the method's error, so even its sign is unsure.", "The remaining notes are on the crystal's structure and ground state.", "The crystal's relaxation began in space group P-3m1 with 15 atoms in the primitive cell, and didn't keep that symmetry.", "Without a U, the gap in r²SCAN of a compound with moments on an open d shell can be several times too narrow."]}, "run_times": {"this_property": ["r²SCAN relaxation in a fixed cell, 7 runs (30 atoms, 108 k-points, spin-polarised): from 37 s (2 steps) to 72 s (5 steps) on 16 vCPUs (AMD EPYC), summing to 6.1 min.", "r²SCAN single point with band energies, 3 runs (30 atoms, 108 k-points, bands at 54 k-points, spin-polarised): 46 to 55 s each on 16 vCPUs (AMD EPYC), summing to 2.5 min.", "Together these used 2.3 vCPU-hours."]}}